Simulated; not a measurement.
{"formula": "Ba2Sn", "space_group": "Pnma", "property": "point defect", "of": {"defect": "Sn vacancy"}, "method": {"name": "r²SCAN supercell at one k-point, searched from several starting structures in PBEsol, corrected for its size, and set against HSE06's band edges", "program": "VASP 6.6.1, with our DFT code for the band edges and the permittivity, and pydefect 0.10.1 for the correction", "known_error": "Seven anion vacancies' levels were 0.6 eV from measured ones on average; formation energies were 0.5 eV off for Schottky and Frenkel pairs, nearly all in halides, and a like calculation of neutral oxygen vacancies was 0.8 eV off."}, "caution": "Some of these results are doubtful; see the notes after them.", "structure": {"cell": {"a": 8.816, "b": 5.672, "c": 10.656}, "sites": [["Ba", "4c", 0.0202, 0.25, 0.178], ["Ba", "4c", 0.1533, 0.25, 0.5795], ["Sn", "4c", 0.2491, 0.25, 0.8975]], "relaxed_in": "r²SCAN", "starting_structure": "a calculated one from the Materials Project"}, "values": {"host_band_gap_eV": 0.36, "stable_charges": [2, 1, 0], "further_charges_may_be_stable": true, "transition_levels": [{"charges": "+2/+1", "above_valence_band_eV": 0.34, "below_conduction_band_eV": 0.02, "kind": "shallow donor"}, {"charges": "+1/0", "above_valence_band_eV": 0.36, "below_conduction_band_eV": 0.01, "kind": "shallow donor"}], "formation_energy_with_fermi_level_at_valence_band_top_eV": {"+4": 0.64, "+3": -0.15, "+2": -0.23, "+1": 0.11, "0": 0.47}, "formation_energy_with_fermi_level_in_mid_gap_eV": 0.13, "growth_for_these_energies": {"favours_the_defect": "most", "chemical_potentials_from_elements_at_0_K_eV": {"Sn": -2.31}, "in_equilibrium_with": ["elemental Ba"]}, "opposite_growth": {"chemical_potentials_from_elements_at_0_K_eV": {"Sn": -1.1}, "in_equilibrium_with": ["solid Ba₃Sn₂ from the Materials Project"], "adds_to_formation_energy_eV": 1.2}}, "ground_state": {"method": "r²SCAN", "program": "our DFT code", "energy_above_hull_meV_per_atom": 0, "magnetic_order": "none"}, "notes_on_the_results": {"notes": ["Charges from +4 to +2 were calculated, in a supercell of 48 atoms whose images lie 13.8 Å apart. There, at one mean-value k-point, away from Γ, VASP relaxed seven defect structures with PBEsol, and then, with r²SCAN, the best at each charge that the defect held. A relaxation stops, often at its first step in the second functional, once it is predicted to gain under 4 meV more in the first or 8 meV in the second, and that gain is counted. One that runs out of steps may have up to 50 meV left. The size correction (after Kumagai and Oba) uses a static permittivity of 23 to 30 by axis, from our DFT code's perturbation theory with r²SCAN. That functional gives this crystal a direct gap of only 0.25 eV, so the permittivity is a rough one, from a coarse k-mesh that avoids the points of high symmetry.", "Aligned by the mean electrostatic potential, HSE06's valence-band top lies 0.15 eV below r²SCAN's, and its conduction-band bottom 0.01 eV below r²SCAN's, whose gap is 0.22 eV with the supercell's settings. These values leave out spin–orbit coupling, which hardly changes the ground state's gap. Unless it is said below, a deep level stays put while those edges move, so its depth changes by that edge's shift.", "The level (+2/+1) is shallow: no supercell had that charge, and a hydrogen-like model with a calculated band mass of 0.27 free-electron masses binds it by roughly 0.021 eV. The level (+1/0) is shallow: no supercell had that charge, and a hydrogen-like model with a calculated band mass of 0.27 free-electron masses binds it by under 0.01 eV.", "At a charge of +2, its 9 nearest Ba (at first 3.49 to 4.20 Å away) move by up to 0.2 Å outwards and 0.1 Å inwards.", "No run was made at a charge of +1 and 0, so a deeper state there isn't ruled out. No run was made at a negative charge, since the search stops where PBEsol shows no level of the defect's own for more electrons, so such a state isn't ruled out.", "With the Fermi level less than 0.12 eV above the valence-band top its energy is below zero, so it would form until it had pushed the Fermi level back.", "At a charge of +4, where it isn't stable, the last carriers may be the band's own, which only so small a cell holds near the defect.", "The remaining notes are on the crystal's structure and ground state.", "In r²SCAN, a gap as narrow as this crystal's is often half the real one, or less."]}, "run_times": {"this_property": ["Our DFT code, r²SCAN single point, 2 runs (12 atoms): 11 s (24 k-points) and 22 s (90 k-points) on 4 vCPUs (AMD EPYC).", "Our DFT code, HSE06 single point with band energies, 2 runs (12 atoms, 45 k-points): 2.4 min (bands at 3 k-points) and 3.1 min (bands at 7 k-points) on 32 vCPUs (AMD EPYC).", "Our DFT code, r²SCAN single point with band energies (12 atoms, 54 k-points, bands at 4 k-points): 16 s on 4 vCPUs (AMD EPYC).", "Our DFT code, r²SCAN DFPT permittivity and Born charges with their ground state (12 atoms, 16 k-points): 3.3 min on 16 vCPUs (AMD EPYC).", "Our DFT code, r²SCAN DFPT Γ-point phonons with their ground state (12 atoms, 16 k-points): 5.2 min on 16 vCPUs (AMD EPYC).", "pydefect, finite-size charge corrections, 11 runs: 2 to 3 s each on 4 vCPUs, summing to 23 s.", "Its runs, timed or not, include those on the perfect crystal, and any on an element, but not those behind its hull of competing phases."]}}